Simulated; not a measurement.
{"formula": "CdSO4·H2O", "space_group": "P2_1/c", "property": "point defect", "of": {"defect": "interstitial O"}, "method": {"name": "HSE06 supercell at one k-point, with the atoms held where r²SCAN left them after a search in PBEsol, and corrected for its size", "program": "VASP 6.6.1, with our DFT code for the band gap and the permittivities, and pydefect 0.10.1 for the correction"}, "notes": ["Charges from +2 to −2 were calculated, in a supercell of 108 atoms whose images lie 10.6 Å apart. There, at one mean-value k-point, away from Γ, VASP relaxed 16 defect structures with PBEsol, and then, with r²SCAN, the best at each charge that the defect held. A relaxation stops, often at its first step in the second functional, once it is predicted to gain under 4 meV more in the first or 8 meV in the second, and that gain is counted. One that runs out of steps may have up to 50 meV left. The size correction (after Kumagai and Oba) uses a static permittivity of 6.5 to 7.8 by axis.", "Each charge's spin was chosen at a k-point that splits degenerate levels, and in PBEsol unless another came close there, so a higher one may be the true one. Only its likeliest places were calculated, so a lower one may have been missed. Only the nearest neighbours are listed, so longer bonds may be left out.", "The remaining notes are on the crystal's structure and ground state.", "The gap in r²SCAN is typically 20 to 30% too narrow, by our tests."], "caution": "Some of these results are doubtful; see the notes after them.", "values": {"host_band_gap_eV": 5.62, "stable_charges": [1, 0, -1, -2], "transition_levels": [{"charges": "+1/0", "above_valence_band_eV": 0.94, "below_conduction_band_eV": 4.68}, {"charges": "0/-1", "above_valence_band_eV": 3.39, "below_conduction_band_eV": 2.23}, {"charges": "-1/-2", "above_valence_band_eV": 4.02, "below_conduction_band_eV": 1.6}]}, "structure": {"cell": {"a": 7.646, "b": 7.438, "c": 8.168, "beta": 122.5}, "sites": [["Cd", "4e", 0.2162, 0.2389, 0.4547], ["H", "4e", 0.2071, 0.5199, 0.6908], ["H", "4e", 0.4267, 0.0696, 0.3003], ["S", "4e", 0.2562, 0.6185, 0.2425], ["O", "4e", 0.1135, 0.7356, 0.6148], ["O", "4e", 0.1328, -0.0001, 0.7885], ["O", "4e", 0.2771, 0.098, 0.235], ["O", "4e", 0.3302, 0.5142, 0.1349], ["O", "4e", 0.4351, 0.6979, 0.4161]], "relaxed_in": "r²SCAN", "starting_structure": "a calculated one from the Materials Project"}, "ground_state": {"method": "r²SCAN", "program": "our DFT code", "energy_above_hull_meV_per_atom": 0, "magnetic_order": "none"}, "notes_on_the_results": {"notes": ["VASP then ran HSE06 on five of the defect's structures and on the perfect cell, with the atoms held. Those are the states that were stable in r²SCAN or might become so, and the hybrid hasn't tested any other charge. The valence-band top is the perfect cell's highest level, moved by r²SCAN's step from its k-point to the true top, and the gap of 5.6 eV is HSE06's by our DFT code.", "As the Fermi level rises through the gap, the defect's charge goes from +1 to 0, then −1, then −2. (+1/0) lies 0.94 eV above the valence-band top and 4.68 eV below the conduction-band bottom. (0/−1) lies 3.39 eV above the valence-band top and 2.23 eV below the conduction-band bottom. (−1/−2) lies 4.02 eV above the valence-band top and 1.60 eV below the conduction-band bottom.", "Counting from the valence-band top, the study from r²SCAN's energies, in the same gap, has (+1/0) at 1.05 eV; (0/−1) at 3.16 eV; (−1/−2) at 4.00 eV.", "At a charge of −2, it has 1 S at 1.50 Å, and one O atom has moved 1.1 Å away from it. At a charge of −1, with one unpaired electron and 74% of the atoms' spin on one O, it has 1 H at 1.02 Å, and one H atom has moved 0.9 Å towards it. At a charge of 0, it has 1 H at 1.35 Å and 1 O at 1.45 Å, and one O atom has moved 0.8 Å away from it. At a charge of +1, with one unpaired electron and 88% of the atoms' spin on two O, it has 1 O at 1.32 Å, and one O atom has moved 0.8 Å away from it.", "At a charge of +1, HSE06 leaves a force of 1.4 eV/Å, net of any in the perfect cell, on an atom, so that state might gain up to some tenths of an eV by relaxing.", "HSE06 often makes so wide a gap too narrow, by a few tenths of an eV or, in the widest, by over 2 eV, so levels may lie further from one edge or both than is given, and one just inside the true gap may be missed."], "on_the_method": {"known_error": "This sort of defect wasn't checked systematically, but donors' levels deeper than 0.1 eV were 0.3 eV from measured ones on average, and anion vacancies' 0.5 eV."}}, "run_times": {"this_property": ["Our DFT code, r²SCAN single point (36 atoms, 3×3×3 k-mesh): 8 s on 4 vCPUs (AMD EPYC).", "Our DFT code, HSE06 single point (36 atoms, 20 k-points): 95 s on 16 vCPUs (AMD EPYC).", "Our DFT code, r²SCAN single point with band energies (36 atoms, 48 k-points, bands at 4 k-points): 8 s on 16 vCPUs (AMD EPYC).", "Our DFT code, r²SCAN DFPT Γ-point phonons, permittivity and Born charges with their ground state (36 atoms, 3×3×3 k-mesh, further k-points of its own for the field's response): 82 s on 16 vCPUs (AMD EPYC).", "pydefect, finite-size charge corrections, 19 runs: 2 to 3 s each on 4 vCPUs, summing to 42 s.", "Its runs, timed or not, include those on the perfect crystal, and the semilocal search for the defect's structures."]}}